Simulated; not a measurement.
{"formula": "HgAsP", "space_group": "P3m1", "property": "band gap", "method": {"name": "HSE06, without phonons or spin–orbit coupling, but for the values that name the coupling", "program": "dft"}, "notes": ["The change that spin–orbit coupling makes to the gap is from HSE06 made self-consistent with it.", "In our tests on 16 gaps under 4 eV, HSE06 with the coupling was 0.2 eV narrower than measured on average, and it can be 1 eV narrower in an ionic crystal."], "structure": {"cell": {"a": 3.414, "c": 7.417}, "sites": [["Hg", "1a", 0, 0, 0], ["As", "1b", "1/3", "2/3", 0.4239], ["P", "1c", "2/3", "1/3", 0.6001]], "relaxed_in": "r²SCAN+rVV10", "starting_structure": "a calculated one from the Alexandria database"}, "values": {"band_gap_eV": 0.71, "gap_type": "indirect", "valence_top_at": "Γ", "conduction_bottom_at": "M", "least_direct_gap_eV": 1.2, "least_direct_gap_at": "K", "band_gap_with_spin_orbit_eV": 0.62, "least_direct_gap_with_spin_orbit_eV": 1.15}, "ground_state": {"method": "r²SCAN+rVV10", "program": "dft", "energy_above_hull_meV_per_atom": 66, "band_gap_eV": 0.51, "band_gap_with_spin_orbit_eV": 0.41, "magnetic_order": "none"}, "notes_on_the_results": {"on_the_method": {"known_error": "In our tests on 27 semiconductors to which it gave under 1 eV, HSE06 missed the measured gap by 0.2 eV on average."}}, "run_times": {"this_property": ["HSE06 single point with band energies, 2 runs (3 atoms): 10 s (75 k-points, bands at 2 k-points) and 13 s (243 k-points, bands at 6 k-points) on 16 vCPUs (AMD EPYC).", "HSE06+SOC single point with band energies (3 atoms, 75 k-points, bands at 2 k-points): 49 s on 16 vCPUs (AMD EPYC).", "Together these used 19 vCPU-minutes."]}}